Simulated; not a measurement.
{"formula": "Tl2ScPuSe4", "space_group": "P2/m", "property": "Bader charges", "method": {"name": "r²SCAN+rVV10, with Bader's analysis of the density", "program": "our DFT code", "known_error": "In our tests on over 100 crystals, our DFT code's and VASP's mean charges of an element differed by 0.01 e in the median, and by about 0.3 e at most, in perchlorates, where our DFT code's match a calculation with all the electrons."}, "notes": ["A Bader charge is not an oxidation state: in a salt it's usually smaller, and in an alloy it also counts how the atoms share the space.", "Our own script averages the atoms' charges, and gives any maximum of the density on a bond between two like atoms of a non-metal or metalloid to those atoms.", "The values leave out spin–orbit coupling.", "The remaining notes are on the crystal's structure and ground state.", "A partly filled 5f shell has several states in r²SCAN, and a calculation can end in one that is up to 0.1 eV per atom above the lowest, with another gap and another ranking of the magnetic orders.", "r²SCAN puts the filled 5f levels of plutonium too high and the empty ones too low, so the real gap may be much wider than r²SCAN's.", "With spin–orbit coupling a gap in r²SCAN+rVV10 is usually too narrow, so it needn't be nearer the real one than the gap without.", "r²SCAN+rVV10 can choose the wrong magnetic order, or give one to a crystal that really has none."], "caution": "The crystal's structure or ground state is in some doubt; see the notes after the results.", "values": {"mean_charges_e": {"Tl": 0.56, "Sc": 1.8, "Pu": 1.69, "Se": -1.16}, "mean_basin_volumes_Å3": {"Tl": 30.2, "Sc": 11.2, "Pu": 21.2, "Se": 32.3}}, "structure": {"cell": {"a": 7.142, "b": 4.074, "c": 7.969, "beta": 106.84}, "sites": [["Tl", "1a", 0, 0, 0], ["Tl", "1e", 0.5, 0.5, 0], ["Sc", "1f", 0, 0.5, 0.5], ["Pu", "1g", 0.5, 0, 0.5], ["Se", "2m", 0.2172, 0, 0.6984], ["Se", "2n", 0.2479, 0.5, 0.2946]], "relaxed_in": "r²SCAN+rVV10", "starting_structure": "a calculated one from the Alexandria database"}, "ground_state": {"method": "r²SCAN+rVV10", "program": "our DFT code", "energy_above_hull_meV_per_atom": 13, "magnetic_order": "antiferromagnetic"}, "notes_on_the_results": {"notes": ["The remaining notes are on the crystal's structure and ground state.", "The ground state's moments on plutonium are the spins alone, without the orbital moments that spin–orbit coupling brings. The real moments on plutonium, and their order, may be quite different, or they may vanish."]}, "run_times": {"this_property": ["Our DFT code, r²SCAN+rVV10 single point with Bader charges (16 atoms, 100 k-points, spin-polarised): 3.9 min on 16 vCPUs (Intel Xeon)."]}}